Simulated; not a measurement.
{"property": "migration barrier, by several methods", "host": "ZrO2", "host_structure": "monoclinic", "defect": "interstitial Sb", "charge": 5, "unpaired_electrons": 0, "definition": "The highest point of the lowest path that was found on which the guest can travel without end in at least one direction, counted from the defect's lowest form (a form is a relaxed local minimum), at a fixed charge and spin. As for diffusion in equilibrium, the path needn't pass through that form, though a guest that starts there has to get out of it first. The guest may take a host atom's site while that atom stays beside it (within 3.3 Å for the lowest form, unless the path has a lower one, and about 4.7 Å on the way, or 0.3 Å more in the larger cell). It leaves out the energy to form the defect, and any trapping at others. That path is r²SCAN's, for travel along [1 0 1]. A rough first look in r²SCAN tried the charges +5, +3, +1 and −1. This one was taken as the lowest of those over part of the gap. It needn't be the stable one at a given Fermi level.", "in_every_method": "The structures are r²SCAN's, in fixed supercells on the host's r²SCAN lattice, and the other methods' values are at those. A method shares the doubts of those that it builds on. There is no zero-point, thermal or spin–orbit term, and the two functionals have no added dispersion term. The values are for supercells with no spin polarisation, and a state with opposite moments on two parts of the defect can be lower. A charged cell has a uniform background, and no correction, which would nearly cancel in a barrier.", "check_against_measurements": "The only measured barriers of interstitials in oxides were of H, Li and He in TiO₂, SnO₂ and In₂O₃. The methods agreed far better with each other than with those. The search can miss a lower form or path, which no later method would mend, and a measured barrier can include trapping or be along a harder direction.", "methods": [{"method": "r²SCAN", "program": "dft", "how": "Plane-wave PAW DFT, on the host's r²SCAN lattice, with the supercell fixed and all atoms free. Forms were relaxed from many starts and joined by climbing-image elastic bands, in r²SCAN at 420 eV, in 96 sites with one mean-value k-point. The search then went on from its low forms and hops in 240 sites with the Γ point. In all it took 205 relaxations and 145 bands in r²SCAN. r²SCAN's barrier is from single points on the deciding structures, at 520 eV with one mean-value k-point. Those runs were made earlier, and aren't among the times below.", "known_error": "It missed 5 measured barriers in oxides by 0.42 eV on average (at worst 1.16 too low).", "doubts": ["Some of these results are doubtful; see the notes after them."], "barrier_eV": 2.33, "notes_on_the_results": {"doubts": ["r²SCAN's barrier changed by -0.31 eV from the smaller supercell to the larger, so it may not be converged in the cell's size."]}}, {"method": "HSE06", "program": "dft", "how": "r²SCAN's value, plus the change from r²SCAN to HSE06 in self-consistent single points, in 96 sites at 520 eV with one mean-value k-point.", "known_error": "It missed 5 measured barriers in oxides by 0.44 eV on average (at worst 1.17 too low).", "doubts": ["Some of these results are doubtful; see the notes after them."], "barrier_eV": 2.17, "notes_on_the_results": {"doubts": ["r²SCAN's value in the smaller cell, where this and the later corrections are taken, differs from the larger cell's by 0.32 eV.", "In earlier runs, with structures that HSE06 relaxed itself, its barrier was 2.37 eV, so r²SCAN's may not suit this or the later methods."]}}, {"method": "RPA+ on r²SCAN's orbitals", "program": "dft", "how": "r²SCAN's value, plus the change from r²SCAN to exact exchange with random-phase correlation and a local short-range correction, evaluated once on r²SCAN's orbitals. That is for the whole cell of 96 sites at 500 eV, without the cores' correlation, at the one k-point (½, ½, 0).", "known_error": "It missed 5 measured barriers in oxides by 0.47 eV on average (at worst 1.16 too low). Another k-point moved its change by up to 0.24 eV in a test with a small gap, and by 0.03 or less in four others.", "barrier_eV": 2.42, "each_run_with_its_scf": ["31.9 minutes on 32 vCPUs, with 25 GiB", "29.4 minutes on 32 vCPUs, with 25 GiB"]}, {"method": "RPA+ on HSE06's orbitals", "program": "dft", "how": "HSE06's value, plus the change from HSE06 to exact exchange with random-phase correlation and a local short-range correction, evaluated once on HSE06's orbitals. That is for the whole cell of 96 sites at 500 eV, without the cores' correlation, at the one k-point (½, ½, 0).", "known_error": "It missed 5 measured barriers in oxides by 0.47 eV on average (at worst 1.16 too low). Other k-points moved its change by up to 0.05 eV in five hops in Si and Ge.", "barrier_eV": 2.42, "each_run_with_its_scf": ["32.0 minutes on 32 vCPUs, with 38 GiB", "31.1 minutes on 32 vCPUs, with 38 GiB"]}, {"method": "CCSD(T) embedded in RPA+", "program": "dft", "how": "The value in RPA+ on HSE06's orbitals, plus the change when coupled cluster with singles, doubles and perturbative triples replaces it for a region around the defect, in the same cell and at the same k-point. It keeps about 8 to 11 virtual natural orbitals for each occupied one, with an MP2 correction for more. The rest of the crystal stays in RPA+.", "known_error": "It missed 5 measured barriers in oxides by 0.46 eV on average (at worst 1.13 too low). A larger region or more virtual orbitals moved it by up to 0.03 eV in five simple closed-shell hops.", "why_null": "It wasn't run, since a region of whole shells, with all the nearest neighbours of the atoms that change, would have over about 48 occupied orbitals, the limit that was set for these machines' memory.", "barrier_eV": null}], "structures": {"about": "r²SCAN's places in the smaller cell, in Å, of the atoms near the change, at the minimum and then at the saddle, where like atoms are paired by nearness. The saddle needn't lie beside the minimum, so the arrows needn't show a single hop, and an atom's periodic image may be nearer to the guest than the place that is shown.", "unit_cell_ang": [[5.154, 0.0, 0.0], [0.0, 5.226, 0.0], [-0.872, 0.0, 5.259]], "supercell_ang": [[-1.744, 0.0, 10.518], [9.436, 0.0, 5.259], [-0.872, 10.451, 5.259]], "atoms": ["Sb 0.00 0.00 0.00 → 0.87 -0.15 1.27", "Zr 0.82 0.18 3.75 → 0.00 -0.04 4.71", "O 0.12 0.82 1.74 → -0.37 1.07 1.97", "O -0.11 -0.82 -1.74 → 0.03 -0.99 -1.98", "O -0.60 -1.64 0.85 → -0.44 -1.51 0.78", "O 0.60 1.64 -0.85 → 0.46 1.25 -0.45", "O 1.88 -1.36 2.52 → 1.68 -1.47 2.47", "O -0.36 1.74 4.38 → -0.43 1.87 4.46", "O -1.01 -0.89 3.47 → -1.05 -0.98 3.30", "O 1.87 -0.93 -0.03 → 2.13 -1.09 0.00", "O 1.46 -1.27 5.12 → 1.49 -1.32 5.21", "O 2.39 1.38 2.71 → 2.18 1.10 2.25", "O -1.87 0.93 0.03 → -2.46 1.29 0.12", "O -1.39 -1.74 6.14 → -1.16 -1.46 5.82", "O 2.00 1.25 5.29 → 1.86 1.24 5.32", "O -0.73 0.89 7.05 → -0.71 0.83 6.87", "Zr 2.09 0.30 -1.84 → 1.80 0.22 -1.75", "Zr -2.09 -0.29 1.84 → -2.08 -0.17 1.59", "Zr 1.39 2.57 1.13 → 1.33 2.66 0.99", "O 2.93 1.35 0.04 → 2.98 1.30 -0.10", "Zr 3.47 -0.15 1.54 → 3.79 -0.11 1.40", "Zr 1.24 -2.87 1.15 → 1.26 -3.06 1.11", "Zr 0.42 2.47 6.26 → 0.40 2.58 6.35", "Zr -1.39 -2.57 -1.13 → -1.25 -2.39 -1.14", "O -2.93 -1.35 -0.03 → -2.85 -1.27 -0.09"]}, "run_times": ["r²SCAN single point, in the DFT code, 2 runs (97 atoms): 14 to 15 s each on 16 vCPUs (AMD EPYC).", "HSE06 single point, in the DFT code, 2 runs (97 atoms): 57 to 64 s each on 16 vCPUs (AMD EPYC).", "RPA+ single point on r²SCAN's orbitals, in the DFT code, 2 runs (97 atoms): 1,767 to 1,915 s each on 32 vCPUs (AMD EPYC).", "RPA+ single point on HSE06's orbitals, in the DFT code, 2 runs (97 atoms): 1,867 to 1,919 s each on 32 vCPUs (AMD EPYC)."]}